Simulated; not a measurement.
{"step": "Al(C2H5)2* + TiCpCl3* → Al(C2H5)2Cl* + TiCpCl2*", "abbreviations": {"Cp": "cyclopentadienyl, C5H5"}, "face": "Al₃Ti(110)", "about": "Part of a network of reactions for the thermal atomic layer deposition of Al3Ti on itself. The slab was cut from the crystal at rev-vdW-DF2's lattice (a = 3.833, c = 8.610 Å), and is 8.1 Å thick, with its lowest 57% of atoms held and Al outermost. In rev-vdW-DF2 it had the lowest surface energy of 23 endings of 9 low-index faces that aren't polar, each in its smallest cell, at chemical potentials midway between those of the film's equilibria with its two neighbouring solids. In rev-vdW-DF2's tests of this slab with Cl, CO and an adatom, a finer k-mesh than the energies' moved an energy of adsorption by up to 0.03 eV (1.9%), a wider cell (where the site was the same) by 0.007 eV (0.5%), and more held layers by 0.07 eV (4.5%), where the percentages are of those energies' mean size.", "method": "Plane-wave PAW DFT in our DFT code. rev-vdW-DF2 made the structures and vibrations, from starts that learned potentials proposed, and r²SCAN+rVV10, optB88-vdW and RPBE are single points on those structures. optB88-vdW is close kin to rev-vdW-DF2, so their agreement shows little, and RPBE has no dispersion, so it binds large fragments too weakly. A star marks what is adsorbed. Each fragment is alone in its cell on a clean face, where a film that grows is crowded and rough. Energies are electronic, with no zero-point energy unless they say so. The slab is Al88Ti24, with its lowest 64 atoms held, in a cell of 1.87 nm² by 27.5 Å, with a dipole correction. Its k-mesh is 2×2 shifted for structures and 2×2 shifted for energies, which are extrapolated from a Gaussian smearing of 0.2 eV. Each energy had a search for lower electronic states. rev-vdW-DF2's also tested for a magnet, and the other methods have spin only where it found one. Wavenumbers are with the slab held still, so by the reduced mass the stretch of a bond to one of its atoms is too low, by up to about half where that atom is much the lighter. Reactants and products are each at their lowest found, and apart, from runs that aren't among those timed here. For a metal complex that any cycle doses, a whole silane, H2, O2, O3 and N2O, that is only among the forms in which it lands from the gas. Atoms count as bonded within 1.22 times the sum of their covalent radii plus 0.1 Å, and hollows of different stacking aren't told apart.", "search": "The learned potential PET-MAD began 18 scans and 40 guesses with the bonds half made, and refined the lowest, which it also tried at 24 other places. Another learned potential climbed from 32 copies of the lowest tops. DFT tried 4 of the lowest paths, and a lower one may exist. Moves between sites and conformers are taken to be faster than the step. One calculator jumped between all these structures, which is the likely cause of any warning on its trajectory's energy.", "known_errors": ["Against 15 barriers of small molecules on Ru, Rh, Ir and NiAl, derived from measurements (three are those of functionals that match molecular beams, one of them RPBE), the mean absolute error was 0.41 eV (46% of the mean size) in rev-vdW-DF2, 0.50 (55%) in r²SCAN+rVV10, 0.35 (39%) in optB88-vdW and 0.16 (18%) in RPBE. On average rev-vdW-DF2 put the 7 from the gas 0.56 eV (77%) too low, the 5 splittings on the surface 0.29 eV (31%) too low and the 3 recombinations 0.28 eV (22%) too high. In rev-vdW-DF2, 29 differences between them of over 0.2 eV (0.87 on average) were 58% off, and 86% had the right sign. So rev-vdW-DF2 missed our pass mark (0.2 eV and 25%, with differences under 50% off and 85% right in sign). RPBE met it. Trends between faces are barely tested. No measured case had a halogen, a precursor or a large ligand, or was on Mo or a silicide.", "In all 26 whole reactions that were checked against tabulated enthalpies (of metal halides, carbonyls and RuO₄), all four methods put the way from the gaseous precursor to the film too far uphill, by a mean 1.6 to 1.9 eV a molecule (47% to 57% of the mean size). Their spread doesn't show this error, and how it's shared among the steps is unknown.", "A random 162 steps were searched again on PET-MAD alone, about three times as hard and from another seed. In rev-vdW-DF2 its top was over 0.1 eV lower (about 14% of a typical barrier) in 24, and that much higher in 11. Only 10 of the lower ones were converged saddles that lead to the products, and those were at most 0.5 eV lower.", "As a test of the program alone, VASP made r²SCAN+rVV10 single points on the same structures for 1099 steps of smaller fragments without spin. Its barriers differed from our DFT code's by a mean 0.004 eV (0.6% of their mean size), and by at most 0.03."], "outcome": "The top is a saddle that was converged on DFT's forces, with a negative curvature along its mode. DFT relaxations from its two sides gave the structures before and after it. Those could stop at 0.05 eV/Å, so either may be a shelf and no true minimum.", "top_above_the_reactants_eV": {"rev-vdW-DF2": -0.08, "r²SCAN+rVV10": -0.01, "optB88-vdW": -0.07, "RPBE": 0.5, "range": "0.58 eV, 352% of their mean size (0.07 eV without RPBE)"}, "reaction_energy_eV": {"rev-vdW-DF2": -0.88, "r²SCAN+rVV10": -0.87, "optB88-vdW": -0.79, "RPBE": -0.35, "range": "0.53 eV, 73% of their mean size (0.09 eV without RPBE)", "signs": "agree"}, "rates": {"about": "By transition-state theory, at kT/h over the highest in free energy of the top and the two sides, with no tunnelling, diffusion or count of equivalent paths. Where two fragments meet, a constant is per site, and is to be multiplied by both coverages. The adsorbate's atoms vibrate harmonically on a rigid slab, with imaginary modes and those under 50 cm⁻¹ raised to that, which understates the entropy of what is loosely bound.", "°C": [200, 300, 400], "forward": {"rev-vdW-DF2_zero_point_change_to_the_top_eV": 0.01, "rev-vdW-DF2_prefactor_over_the_top_at_300_°C_per_s": "1.1e+11", "log10_rate_constant_per_s": {"rev-vdW-DF2": [11.9, 11.7, 11.6], "r²SCAN+rVV10": [11.1, 11.0, 11.0], "optB88-vdW": [11.7, 11.5, 11.5], "RPBE": [5.7, 6.6, 7.2], "range": [6.2, 5.1, 4.4], "range_without_RPBE": [0.8, 0.7, 0.6]}}, "backward": {"rev-vdW-DF2_zero_point_change_to_the_top_eV": 0.01, "rev-vdW-DF2_prefactor_over_the_top_at_300_°C_per_s": "1.7e+12", "log10_rate_constant_per_s": {"rev-vdW-DF2": [3.6, 5.1, 6.2], "r²SCAN+rVV10": [3.0, 4.6, 5.7], "optB88-vdW": [4.5, 5.8, 6.8], "RPBE": [3.1, 4.7, 5.8], "range": [1.5, 1.2, 1.1], "range_without_RPBE": [1.5, 1.2, 1.1]}}}, "in_rev-vdW-DF2": {"apart": {"Al(C2H5)2*": "Al to 4 Al and 1 Ti", "TiCpCl3*": "Cl to 1 Al (×2)", "Al(C2H5)2Cl*": "Al to 2 Al and 1 Ti; Cl to 1 Al", "TiCpCl2*": "Ti to 4 Al and 1 Ti; Cl to 1 Al (×2)"}, "along_the_path": {"before": {"eV_against_the_top_on_the_structures_mesh": -0.04, "parting_Ti16–Cl27_Å": 2.64, "forming_Al1–Cl27_Å": 3.38, "bonded": "Al to 4 Al and 1 Ti; Ti to 2 Al; Cl to 1 Al (×3)"}, "top": {"eV_against_the_top_on_the_structures_mesh": 0.0, "parting_Ti16–Cl27_Å": 3.11, "forming_Al1–Cl27_Å": 2.96, "bonded": "Al to 4 Al and 1 Ti; Ti to 2 Al; Cl to 1 Al (×3)"}, "after": {"eV_against_the_top_on_the_structures_mesh": -0.14, "parting_Ti16–Cl27_Å": 4.11, "forming_Al1–Cl27_Å": 2.43, "bonded": "Al to 3 Al and 1 Ti; Ti to 2 Al; Cl to 1 Al (×3)"}}, "at_the_top": {"bonds_to_the_slab_Å": {"Al1–Ti(s)": [2.92], "Al1–Al(s)": [3.05, 3.06, 3.07, 3.09], "Ti16–Al(s)": [2.82, 3.2], "Cl27–Al(s)": [2.3], "Cl28–Al(s)": [2.34], "Cl29–Al(s)": [2.33]}, "own_bonds_Å": {"Al1–C2": 2.02, "C2–C5": 1.54, "Al1–C9": 2.01, "C9–C12": 1.54, "Ti16–C17": 2.37, "Ti16–C19": 2.37, "C17–C19": 1.41, "Ti16–C21": 2.37, "C19–C21": 1.42, "Ti16–C23": 2.4, "C21–C23": 1.42, "Ti16–C25": 2.39, "C17–C25": 1.42, "C23–C25": 1.42, "Ti16–Cl28": 2.46, "Ti16–Cl29": 2.51}, "bader_charge_e": -1.37, "bader_charges_e": {"Al1": 1.49, "C2": -0.64, "C5": 0.03, "C9": -0.65, "C12": 0.04, "Ti16": 1.4, "C17": -0.14, "C19": -0.12, "C21": -0.14, "C23": -0.17, "C25": -0.12, "Cl27": -0.82, "Cl28": -0.79, "Cl29": -0.79}, "work_function_eV": {"clean": 4.31, "with_it": 4.23}, "d_band_centre_of_the_bonded_atoms_when_clean_eV": 1.23, "moment_of_the_cell_μB": 0.95, "largest_move_of_a_slab_atom_Å": 0.18, "wavenumbers_cm-1": "72i 40 44 48 50 60 70 74 82 87 97 112 121 126 131 139 153 160 161 197 208 211 220 223 231 249 251 302 310 311 349 489 540 587 588 589 611 799 806 816 826 830 891 893 897 901 925 931 975 977 1003 1015 1057 1058 1125 1153 1156 1211 1216 1251 1353 1361 1362 1365 1368 1385 1420 1433 1435 1443 1449 1453 2832 2869 2908 2912 2917 2922 2957 2973 2993 2996 3120 3130 3136 3152 3158", "structure_Å": "Al1 0.00 0.00 1.68; C2 -1.66 0.40 2.76; H3 -2.15 1.31 2.36; H4 -2.39 -0.42 2.61; C5 -1.41 0.56 4.27; H6 -2.34 0.73 4.82; H7 -0.93 -0.34 4.70; H8 -0.74 1.41 4.47; C9 1.41 -0.94 2.77; H10 0.83 -1.66 3.38; H11 2.03 -1.57 2.10; C12 2.31 -0.10 3.68; H13 2.94 0.60 3.11; H14 2.99 -0.74 4.28; H15 1.73 0.51 4.39; Ti16 0.61 5.89 2.33; C17 1.12 6.44 4.57; H18 1.66 5.72 5.18; C19 -0.29 6.52 4.42; H20 -1.02 5.87 4.89; C21 -0.57 7.57 3.50; H22 -1.56 7.86 3.15; C23 0.66 8.16 3.10; H24 0.78 9.04 2.48; C25 1.70 7.46 3.76; H26 2.76 7.65 3.65; Cl27 0.72 2.78 2.40; Cl28 2.97 5.17 2.32; Cl29 -1.72 4.96 2.29; Ti(s) -0.01 0.04 -1.24; Al(s) 2.40 0.81 -0.05; Al(s) -2.44 -0.80 -0.03; Al(s) 0.31 2.63 0.14; Al(s) -0.31 -2.51 -0.02; Al(s) 2.89 5.87 0.08; Al(s) 0.75 7.57 0.07; Al(s) -1.87 4.30 0.06"}}, "notes": ["TiCpCl3* is taken as it lands from the gas, with no full bond from its Ti to the slab. A form with one may be much lower, and may be the one in which it lands on another face.", "Whatever has over nine atoms other than H is in a wider cell than the rest. Each energy is taken against its own cell's clean slab.", "In rev-vdW-DF2, optB88-vdW the top lies below the reactants or the products, so the barrier is only the rise to the higher of those."], "doubts": ["Some of these results are doubtful; see the notes after them."], "notes_on_the_results": {"doubts": ["TiCpCl3* has a moment in r²SCAN+rVV10 that differs from rev-vdW-DF2's by over 2 μB, so that energy may include the slab's own magnetism.", "TiCpCl2* has a moment in r²SCAN+rVV10 that differs from rev-vdW-DF2's by over 2 μB, so that energy may include the slab's own magnetism.", "The minimum just before the top, with the reactants side by side, lies 0.13 eV below them apart, so the barrier from there is that much higher."]}, "run_times": ["a search for a fragment's poses with the learned potential PET-MAD (127 atoms): 1,455 s on 16 vCPUs (Intel Xeon).", "a search for a step's saddles with the learned potential PET-MAD (141 atoms): 2,946 s on 16 vCPUs (AMD EPYC).", "rev-vdW-DF2 search for a saddle and its ends in our DFT code, with the learned potential PET-MAD choosing the steps, 2 runs (141 atoms): 1,376 to 8,087 s each on 16 vCPUs (AMD EPYC, Intel Xeon).", "rev-vdW-DF2 relaxation of a slab in our DFT code (112 atoms): 39 s on 16 vCPUs (AMD EPYC).", "rev-vdW-DF2 single point on a slab in our DFT code, with a search for lower electronic states, 3 runs (112 to 141 atoms): 21 to 260 s each on 16 vCPUs (AMD EPYC, Intel Xeon).", "r²SCAN+rVV10 single point on a slab in our DFT code, with a search for lower electronic states, 2 runs (112 to 141 atoms): 121 to 1,825 s each on 16 vCPUs (AMD EPYC, Intel Xeon).", "optB88-vdW single point on a slab in our DFT code, with a search for lower electronic states, 2 runs (112 to 141 atoms): 41 to 766 s each on 16 vCPUs (AMD EPYC, Intel Xeon).", "RPBE single point on a slab in our DFT code, with a search for lower electronic states, 2 runs (112 to 141 atoms): 27 to 423 s each on 16 vCPUs (AMD EPYC, Intel Xeon).", "searches for saddles and their ends with a learned potential, and not DFT (141 atoms): 35 s on one shared H100.", "rev-vdW-DF2 force constants of an adsorbate by finite differences in our DFT code, 5 runs (141 atoms): 1,367 to 3,872 s each on 16 vCPUs (AMD EPYC, Intel Xeon)."]}